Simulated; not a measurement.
{"formula": "Zn3GeF8", "space_group": "Cm", "property": "surface energy and band edges", "of": {"face": "(1 1 0)", "terminations": ["F, with F at 0.34 Å and Zn at 0.69 Å beneath it as cut", "F, with F at 0.29 Å and Ge at 0.69 Å beneath it as cut"]}, "method": {"name": "r²SCAN on a slab", "program": "dft"}, "notes": ["The cut breaks 6.2 Zn–F (2.05 to 2.11 Å) and 2.1 Ge–F (2.11 Å) bonds per nm², for the two new faces together.", "The slab's two sides differ, so its energy and stress are their means, and any pair of numbers is in the order of the terminations.", "The slab is bare and stoichiometric. A learned potential (PET-OMat) chose its cut.", "The remaining notes are on the crystal's structure and ground state.", "The gap of a halide in r²SCAN is typically 25 to 35% too narrow, by our tests."], "caution": "Some of these results are doubtful; see the notes after them.", "values": {"mean_surface_energy_J_per_m2": null, "ionisation_energy_eV": null, "electron_affinity_eV": null}, "structure": {"cell": {"a": 11.859, "b": 4.043, "c": 8.553, "beta": 116.78}, "sites": [["Zn", "2a", 0, 0, 0], ["Zn", "2a", 0.0907, 0, 0.4676], ["Zn", "2a", 0.2743, 0, 0.9261], ["Ge", "2a", 0.3608, 0, 0.4214], ["F", "2a", 0.0947, 0, 0.87], ["F", "2a", 0.1039, 0, 0.2546], ["F", "2a", 0.2372, 0, 0.6773], ["F", "2a", 0.3198, 0, 0.1887], ["F", "2a", 0.4666, 0, 0.9897], ["F", "2a", 0.5437, 0, 0.4758], ["F", "2a", 0.8172, 0, 0.9472], ["F", "2a", 0.9073, 0, 0.4063]], "relaxed_in": "r²SCAN", "starting_structure": "a calculated one from the Alexandria database", "slab": {"atoms": 60, "thickness_A": 18.9, "surface_cell": {"a": 6.26, "b": 8.17, "gamma": 108.7}}}, "ground_state": {"method": "r²SCAN", "program": "dft", "energy_above_hull_meV_per_atom": 109, "magnetic_order": "none"}, "notes_on_the_results": {"notes": ["As cut, the slab has an electric field inside, from a polar cut or from charge that passes between its sides, and it wasn't relaxed. Another termination of this face needn't have one. Such a field tilts a slab's levels, and makes its energy depend on its thickness. So its figures are unreliable, and none is given as a value."], "on_the_method": {"known_error": "None applies, since it gives no value."}}, "run_times": {"this_property": ["The learned potential PET-OMat, first guess at the structure, which DFT may not use (12 atoms): 10 s on 4 vCPUs (AMD EPYC).", "The learned potential PET-OMat, screening and relaxations of candidate slabs, 5 runs (at most 128 atoms): from 78 s (1 face) to 6.0 min (13 faces) on 16 vCPUs (AMD EPYC), summing to 17 min.", "r²SCAN relaxation in a fixed cell, 2 runs (4 k-points, cell with vacuum): 31 s (72 atoms, 6 steps) and 50 s (108 atoms, 9 steps) on 16 vCPUs.", "r²SCAN single point, 16 runs: from 15 s (72 atoms, 4 k-points, cell with vacuum) to 7.0 min (72 atoms, 54 k-points, cell with vacuum) on 16 vCPUs, summing to 29 min.", "r²SCAN single point, 6 runs: from 17 s (12 atoms, 72 k-points) to 62 s (24 atoms, 54 k-points) on 4 vCPUs (Intel Xeon), summing to 3.0 min.", "r²SCAN single point with band energies (108 atoms, 6 k-points, bands at 17 k-points, cell with vacuum): 2.2 min on 16 vCPUs (Intel Xeon).", "r²SCAN single point with band energies, 2 runs (12 atoms, bands at 1 k-point): 10 s (45 k-points) and 12 s (30 k-points) on 4 vCPUs (Intel Xeon).", "HSE06 single point with band energies (12 atoms, 30 k-points, bands at 5 k-points): 10 s on 16 vCPUs (AMD EPYC).", "HSE06 single point (72 atoms, 4 k-points, cell with vacuum): 4.3 min on 16 vCPUs (Intel Xeon).", "Together these used 15 vCPU-hours.", "These runs were for 7 cuts of its faces together."]}}